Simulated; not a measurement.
{"formula": "V4WMo", "space_group": "F-43m", "property": "relaxed structure and formation energy", "method": {"name": "r²SCAN", "program": "dft", "known_error": "On alloys and other crystals with few anions or none in our tests, it missed measured formation enthalpies by 0.05 eV per atom and volumes by 1.5% on average. Its competing phases and elements may have used any of our builds. Put on one zero, their energies agreed within 0.13 meV per atom in nine of ten, but about one magnetic run in fifty ended in another state."}, "notes": ["A learned potential took the relaxation's first steps, and DFT finished it. No distortion of lower symmetry was looked for, except any that an order of spins or orbitals brings, so the crystal may be unstable against one.", "The values with spin–orbit coupling rest on a further run, with no atom moved. All the others leave it out.", "The hull is built from a list of measured and predicted phases of these elements, in the same method. Most of those were relaxed by a learned potential and then loosely by DFT, which in a few left the potential's cell as it was.", "In our tests the cohesive energies of 22 transition metals missed by 0.4 eV per atom on average, and a compound carries its elements' errors in proportion.", "The states at the Fermi level are averaged over about 0.1 eV.", "The formation energy is relative to bcc V, bcc W and bcc Mo.", "Our list of phases has no other structure of this formula, so none was compared."], "structure": {"cell": {"a": 6.969}, "sites": [["V", "16e", 0.625, 0.625, 0.625], ["W", "4a", 0, 0, 0], ["Mo", "4c", 0.25, 0.25, 0.25]], "relaxed_in": "r²SCAN", "before_relaxation": {"source": "a calculated one from the Alexandria database", "space_group": "F-43m", "cell": {"a": 7.002}, "sites": [["V", "16e", 0.625, 0.625, 0.625], ["W", "4a", 0, 0, 0], ["Mo", "4c", 0.25, 0.25, 0.25]]}}, "values": {"formation_energy_eV_per_atom": -0.022, "energy_above_hull_meV_per_atom": 62, "cohesive_energy_eV_per_atom": 5.4, "band_gap_eV": 0.0, "states_at_fermi_level_per_eV_per_atom": 0.5, "unenhanced_sommerfeld_coefficient_mJ_per_K2_per_mol_of_atoms": 1.17, "density_g_per_cm3": 9.49, "volume_Å3_per_atom": 14.1, "magnetic_order": "none", "formation_energy_with_spin_orbit_eV_per_atom": -0.017, "band_gap_with_spin_orbit_eV": 0.0, "states_at_fermi_level_with_spin_orbit_per_eV_per_atom": 0.52, "dimensions_of_bonding": 3, "is_polar": false, "nearest_neighbours_Å": {"V–V": 2.46, "V–Mo": 2.89, "V–W": 2.89}, "neighbours": {"V": "6 V at 2.46 Å, 3 W at 2.89 Å and 3 Mo at 2.89 Å [icosahedron]", "W": "12 V at 2.89 Å and 4 Mo at 3.02 Å", "Mo": "12 V at 2.89 Å and 4 W at 3.02 Å"}, "lowest_mixture_of_other_formulas": [{"formula": "V3Mo2", "space_group": "R-3m", "share_of_atoms": 0.36, "formation_energy_eV_per_atom": -0.121, "structure_is_by_analogy": true}, {"formula": "V14Mo", "space_group": "P-1", "share_of_atoms": 0.34, "formation_energy_eV_per_atom": -0.04, "structure_is_from": "our own calculations"}, {"formula": "V4W5", "space_group": "C2/m", "share_of_atoms": 0.3, "formation_energy_eV_per_atom": -0.09, "structure_is_from": "OQMD"}], "energy_above_that_mixture_meV_per_atom": 62}, "notes_on_the_results": {"notes": ["No lower state came from starting with parallel or opposed spins."]}, "run_times": {"relaxation_and_ground_state": ["The learned potential PET-OMat, first guess at the structure, which DFT may not use (6 atoms): 11 s on 4 vCPUs (AMD EPYC).", "r²SCAN single point, 12 runs: from 8 s (6 atoms, 7×7×7 k-mesh, light settings) to 53 s (12 atoms, 216 k-points, spin-polarised, light settings) on 4 vCPUs (AMD EPYC), summing to 4.4 min.", "r²SCAN relaxation (6 atoms, 432 k-points, 4 steps): 10 s on 4 vCPUs (AMD EPYC).", "r²SCAN single point with band energies (6 atoms, 8×8×8 k-mesh, bands at 96 k-points): 16 s on 4 vCPUs (AMD EPYC).", "r²SCAN single point with density of states (6 atoms, 6×6×6 k-mesh, 12×12×12 k-mesh for the density of states): 12 s on 4 vCPUs (AMD EPYC).", "r²SCAN+SOC single point with density of states (6 atoms, 6×6×6 k-mesh, 12×12×12 k-mesh for the density of states): 10 s on 16 vCPUs (AMD EPYC).", "Together these used 24 vCPU-minutes."]}}